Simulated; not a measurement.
{"formula": "SbTeI", "space_group": "C2/m", "property": "phonon spectrum", "method": {"name": "harmonic phonons by finite displacements in r²SCAN+rVV10", "program": "The DFT code for the forces and phonopy 4.13 for the interpolation, with our own scripts for the force constants and sums", "known_error": "In our tests of r²SCAN on insulators without moments, the highest optical frequency at Γ, without any longitudinal shift, was typically 1.3% from the measured one (91 crystals) and the entropy at 298 K 1.2% (62), with nine in ten within about 6 and 4%, but one soft polar mode was 30% too low."}, "notes": ["The force constants are from frozen waves at 6 distinct wavevectors, on a superlattice that is at least 8 Å across.", "The LO–TO splitting is from Born charges and ε∞ found by perturbation theory with r²SCAN.", "The optical frequencies at Γ are without the shift of the longitudinal modes.", "The sums over the modes are given whether or not the crystal survives to each temperature, and leave out anharmonicity and thermal expansion.", "An instability between the calculated wavevectors could be missed, as could a weak one to a uniform strain.", "The Debye temperature is that of a Debye spectrum with the same mean frequency, and can lie far from the usual one, which rests on the sound waves.", "The dispersion's lines are in the reciprocal axes of the conventional cell, and run from Γ up to the wave that doubles the primitive cell. A point with * is interpolated, which is least sure for the lowest branches, and can make a real mode imaginary. At ζ = 0 the longitudinal modes have their shift for that direction. On a superlattice under 10 Å across, a low mode with * can be off by half or more, as one was in our test of HfVGe. Here the interpolation may well make the lowest modes too soft.", "Wavevectors q are in the reciprocal axes of the conventional cell.", "The values leave out spin–orbit coupling.", "The remaining notes are on the crystal's structure and ground state.", "With spin–orbit coupling a gap in r²SCAN+rVV10 is usually too narrow, so it needn't be nearer the real one than the gap without."], "caution": "Some of these results are doubtful; see the notes after them.", "values": {"has_imaginary_modes": false, "highest_frequency_cm-1": 179, "optical_frequencies_at_gamma_cm-1": [43, 46, 47, 57, 62, 68, 82, 86, 102, 109, 111, 149, 149, 174, 178], "highest_longitudinal_frequency_at_gamma_cm-1": 179, "frequencies_at_zone_boundary_cm-1": {"q = (0, 0, 1/2)": [14, 25, 37, 46, 49, 57, 58, 60, 60, 80, 95, 98, 110, 111, 157, 157, 175, 177], "q = (1, 0, 1/2)": [18, 21, 33, 36, 48, 52, 53, 62, 66, 82, 96, 99, 108, 110, 149, 153, 176, 179], "q = (1, 0, 0)": [18, 25, 28, 45, 50, 52, 58, 61, 65, 83, 93, 98, 108, 110, 156, 166, 176, 177], "q = (1/2, 1/2, 1/2)": [39, 41, 49, 50, 54, 57, 62, 72, 75, 76, 89, 96, 115, 117, 130, 147, 171, 173], "q = (1/2, 1/2, 0)": [41, 41, 49, 52, 57, 58, 66, 70, 73, 75, 90, 95, 116, 116, 134, 143, 171, 173]}, "dispersion_cm-1": {"(ζ, 0, 0)": {"ζ = 0": [0, 0, 0, 43, 46, 47, 62, 65, 68, 82, 99, 102, 109, 111, 149, 163, 174, 178], "ζ = 1/4*": [6, 10, 20, 44, 47, 49, 59, 66, 67, 81, 99, 101, 109, 111, 150, 162, 174, 178], "ζ = 1/2*": [11, 18, 33, 44, 49, 53, 56, 63, 66, 80, 96, 101, 109, 110, 153, 161, 175, 179], "ζ = 3/4*": [16, 24, 31, 45, 50, 54, 57, 63, 63, 82, 93, 100, 109, 110, 156, 163, 176, 178], "ζ = 1": [18, 25, 28, 45, 50, 52, 58, 61, 65, 83, 93, 98, 108, 110, 156, 166, 176, 177]}, "(0, ζ, 0)": {"ζ = 0": [0, 0, 0, 43, 47, 57, 62, 68, 82, 86, 89, 102, 109, 149, 149, 149, 174, 178], "ζ = 1/4*": [16, 27, 41, 56, 57, 62, 67, 75, 76, 83, 86, 94, 115, 133, 135, 151, 172, 173], "ζ = 1/2*": [38, 43, 50, 51, 53, 61, 63, 70, 74, 78, 91, 94, 115, 117, 130, 147, 171, 173], "ζ = 3/4*": [31, 32, 42, 54, 55, 60, 66, 66, 81, 81, 88, 93, 122, 126, 139, 143, 174, 175], "ζ = 1": [18, 25, 28, 45, 50, 52, 58, 61, 65, 83, 93, 98, 108, 110, 156, 166, 176, 177]}, "(0, 0, ζ)": {"ζ = 0": [0, 0, 0, 43, 46, 47, 62, 68, 73, 82, 93, 102, 109, 111, 149, 160, 174, 179], "ζ = 1/8*": [6, 7, 15, 43, 46, 48, 61, 67, 72, 82, 93, 101, 109, 111, 150, 160, 174, 179], "ζ = 1/4*": [10, 14, 28, 42, 48, 49, 60, 65, 69, 81, 93, 100, 109, 111, 152, 160, 174, 178], "ζ = 3/8*": [13, 21, 38, 42, 48, 53, 59, 62, 64, 81, 94, 99, 110, 111, 155, 159, 175, 178], "ζ = 1/2": [14, 25, 37, 46, 49, 57, 58, 60, 60, 80, 95, 98, 110, 111, 157, 157, 175, 177]}}, "density_of_states": {"bin_width_cm-1": 10, "percent_of_modes": [0, 2, 4, 8, 7, 12, 10, 10, 8, 7, 1, 7, 3, 4, 5, 2, 0, 11]}, "mean_frequency_cm-1": 89, "mean_frequency_by_element_cm-1": {"Sb": 99, "Te": 103, "I": 66}, "debye_temperature_of_the_mean_frequency_K": 171, "widest_gap_cm-1": 0, "zero_point_energy_meV_per_atom": 16.6, "vibrational_free_energy_meV_per_atom": {"50 K": 14, "100 K": 5, "200 K": -29, "298 K": -76, "600 K": -262, "1000 K": -569}, "vibrational_entropy_J_per_K_mol_atoms": {"50 K": 11.5, "100 K": 24.4, "200 K": 40.2, "298 K": 49.9, "600 K": 67.2, "1000 K": 79.9}, "isochoric_heat_capacity_J_per_K_mol_atoms": {"50 K": 15.2, "100 K": 21.3, "200 K": 23.9, "298 K": 24.5, "600 K": 24.8, "1000 K": 24.9}, "isochoric_specific_heat_at_298_K_J_per_g_K": 0.195, "mean_on_site_force_constant_N_per_m": {"Sb": 90, "Te": 97, "I": 35}, "rms_displacement_along_one_axis_at_298_K_Å": null, "rms_displacement_along_one_axis_at_0_K_Å": null, "rms_displacement_by_axis_at_298_K_Å": null}, "structure": {"cell": {"a": 13.865, "b": 4.251, "c": 9.355, "beta": 129.02}, "sites": [["Sb", "4i", 0.1322, 0, 0.2554], ["Te", "4i", 0.1761, 0, 0.5955], ["I", "4i", 0.4193, 0, 0.1359]], "relaxed_in": "r²SCAN+rVV10", "starting_structure": "a measured one from the Crystallography Open Database"}, "ground_state": {"method": "r²SCAN+rVV10", "program": "dft", "energy_above_hull_meV_per_atom": 0, "magnetic_order": "none"}, "notes_on_the_results": {"notes": ["No mode is imaginary at the wavevectors that were calculated. Between them the interpolation dips to 7i cm⁻¹ in a few modes, which is probably its own error. Calculated directly at q = (1/8, 1/8, −1/8), where it gave 6i, the lowest mode is 14 cm⁻¹.", "The zone's boundary is listed only where a wave doubles the cell. The softest mode there has 52% of its kinetic energy on Sb, 33% on Te and 15% on I, and moves the atoms mostly along b. Sb moves furthest.", "The spectrum has no gap wider than 6 cm⁻¹.", "The displacements are unsettled and may be far off, and the sums at 50 to 200 K are less sure than the rest, since they rest on the longest waves, which the interpolation makes too soft.", "The remaining notes are on the crystal's structure and ground state.", "At its size, the gap in r²SCAN+rVV10 is typically 20 to 40% too narrow, by our tests, and can be under half the real one."]}, "run_times": {"this_property": ["r²SCAN+rVV10 single point, 58 runs: from 11 s (6 atoms, 256 k-points) to 2.6 min (48 atoms, 32 k-points) on 16 vCPUs (AMD EPYC), summing to 38 min.", "r²SCAN+rVV10 single point (6 atoms, 256 k-points): 31 s on 4 vCPUs (AMD EPYC).", "r²SCAN DFPT permittivity and Born charges with their ground state (6 atoms, 120 k-points, further k-points of its own for the field's response): 60 s on 16 vCPUs (AMD EPYC).", "phonopy, phonon spectrum and thermal properties from given force constants (6 atoms): 3 s on 4 vCPUs (AMD EPYC).", "phonopy, phonon density of states from given force constants (6 atoms): 2 s on 4 vCPUs (AMD EPYC).", "phonopy, phonon dispersion from given force constants (6 atoms): 2 s on 4 vCPUs (AMD EPYC).", "Together these used 11 vCPU-hours."]}}